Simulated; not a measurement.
{"material": "amorphous SiO₂/largely crystalline HfO₂ with an oxide layer of 50% Ca and 50% Pb", "family": "dipole layers between amorphous silica and largely crystalline hafnia", "design": {"dopant": "Ca", "codopant": "Pb", "share": 50}, "added_cations_1e14_per_cm2": {"Ca": 3.63, "Pb": 3.63}, "method": "Learned potentials made this structure. NEP89 quenched the two films, and PET-MAD relaxed them, and then, with every mass set to 25 u, melted the middle of the stack at 5000 K, held it at 3200 K for 4.5 ps, cooled it to 1400 K in 9 ps and then to 100 K, and relaxed it. r²SCAN at 500 eV (PAW, Γ point, dipole correction) then relaxed it for up to 12 steps, towards 0.12 eV/Å. Atoms tagged 0 stayed where the potentials put them, and those tagged 2 moved as one body. The undoped stacks' and crystalline oxides' values were calculated beforehand in the DFT code, with the same PAW files. A threshold shift is the vacuum step of a blank, which is the same stack with a layer of HfO₂, less this stack's.", "check_against_measurements": "This method missed its check: for six elements, differences between mean shifts were 0.32 V off, where 0.25 was allowed and predicting no change gives 0.44. That supports a large change's direction, and not its size. The other quantities are unchecked. No measured shift was compared for Ca. No measured shift was compared for Pb.", "limits": "There is no silicon channel, gate metal or fixed charge, and the layer was put at the interface by hand. The potentials have no explicit long-range electrostatics. PET-MAD's energies favour large dipoles more than r²SCAN's do, so it probably exaggerates differences between layers. The slab's free faces can set its gap. The melt's height is fixed by an assumed volume for each oxide, which the added thickness mostly repeats.", "note": "This is one small glass. Its step scatters from glass to glass by 0.6 to 1.2 V, depending on the layer, so only the mean of many is a prediction. A state's shares are as the DFT code divides it among the atoms, and another division would give other shares.", "zero_of_the_shifts": "The blank only adds HfO₂ to HfO₂, which should shift nothing, yet its vacuum step lies 0.26 ± 0.05 V from that of the stack with no layer, for an unknown cause. So the zero of these shifts is unsure by about that much, and those from the blank were mostly more negative than the measured ones.", "threshold_shift_of_all_cells_V": {"mean": -0.841, "standard_error": 0.073, "cells": 128, "mean_from_the_stack_with_no_layer": -0.576}, "r2SCAN": {"vacuum_step_hafnia_less_silica_eV": -1.673, "slab_gap_eV": 3.529, "highest_filled_state_shares": {"O": 0.74, "Si": 0.02, "Hf": 0.03, "Ca": 0.0, "Pb": 0.21}, "lowest_empty_state_shares": {"O": 0.4, "Si": 0.0, "Hf": 0.56, "Ca": 0.0, "Pb": 0.04}, "threshold_shift_V": -0.149, "largest_force_left_eV_per_angstrom": 0.094, "dopants": {"Ca": {"effective_coordination_number": 3.95, "oxygen_bond_angstrom": 2.285, "share_of_its_oxygens_on_Si": 0.73, "share_of_its_oxygens_on_Hf": 0.33}, "Pb": {"effective_coordination_number": 4.21, "oxygen_bond_angstrom": 2.447, "share_of_its_oxygens_on_Si": 0.29, "share_of_its_oxygens_on_Hf": 0.76}}, "Si_O_Si_bridges": 42, "oxygens_on_one_Si": 12, "O_O_bonds": 0}, "structure_from_the_learned_potentials": {"cell_angstrom": [10.5, 10.5, 29.0], "elements": "O O Si O O O O O O Si Si Si Si O O Si O Si O O O Si Si O O Si O O Si O O O O Si O Si Si O O Si O O O O O O O O Si O O O Si O O O O Si Si Si Si O Si Si O O O O O Si O O Hf O O Hf O Hf Hf O O O Hf Hf O O Hf O Hf O Hf O O O Hf O Hf O O O O O Hf O O O O O O O O O O O O O O O O Hf O O Hf Hf O O O Hf O O Hf Hf O O O Hf O O Hf Hf O Hf Hf Hf O Ca O O O O Ca O O Pb Pb O Ca Pb Ca Pb", "tags": "1100100101001000111011101110101010011110011010010110010101100001001110102121212121212111222222121111122122221112111121111112112222112222122121221111111111111111", "positions_angstrom": [[10.133, 2.962, 12.776], [4.226, 8.577, 9.8], [0.344, 5.976, 6.138], [9.718, 9.804, 5.326], [2.898, 4.591, 9.012], [4.152, 6.838, 7.825], [7.251, 0.693, 5.211], [8.407, 3.659, 14.748], [0.529, 8.757, 7.445], [6.73, 0.033, 11.294], [0.458, 9.596, 8.817], [3.5, 6.407, 6.398], [9.034, 6.95, 12.762], [6.832, 5.11, 6.688], [0.654, 3.058, 7.869], [5.507, 4.121, 6.556], [6.918, 10.399, 9.691], [0.064, 7.988, 10.51], [7.842, 5.536, 9.079], [6.113, 8.684, 7.83], [2.927, 2.014, 8.804], [3.882, 3.38, 9.042], [8.161, 5.06, 10.587], [4.323, 5.068, 5.941], [10.131, 8.05, 12.101], [2.725, 0.272, 13.319], [3.326, 4.059, 14.906], [5.189, 3.599, 8.064], [1.312, 2.049, 8.919], [5.562, 2.706, 5.684], [9.79, 5.592, 13.289], [8.28, 10.356, 7.414], [6.213, 1.534, 11.632], [6.818, 10.139, 8.097], [4.544, 0.043, 5.294], [0.341, 3.624, 11.41], [4.157, 2.943, 14.042], [5.617, 9.397, 11.804], [9.604, 9.108, 9.684], [5.759, 1.071, 5.848], [3.595, 9.379, 7.445], [8.289, 7.612, 13.978], [4.561, 3.173, 10.506], [9.48, 6.137, 7.068], [1.571, 4.562, 11.866], [8.721, 3.647, 7.418], [3.735, 7.748, 5.436], [1.376, 9.031, 10.089], [0.486, 8.895, 5.811], [9.571, 4.272, 10.635], [0.408, 6.572, 9.996], [1.92, 6.02, 6.616], [4.563, 8.34, 8.249], [7.01, 4.052, 11.139], [1.916, 9.595, 5.366], [8.132, 6.41, 11.508], [0.292, 7.362, 5.242], [4.101, 8.821, 11.416], [5.78, 3.083, 11.522], [8.717, 0.44, 5.942], [3.476, 9.358, 5.816], [0.119, 4.393, 5.659], [10.071, 3.192, 6.653], [9.72, 4.087, 13.987], [9.642, 1.796, 5.941], [0.574, 0.648, 8.441], [3.664, 7.449, 12.056], [0.787, 2.312, 10.478], [5.199, 3.555, 12.984], [8.234, 5.179, 7.555], [7.973, 10.223, 12.234], [5.866, 0.78, 7.444], [6.655, 5.884, 22.263], [8.378, 9.968, 17.49], [4.906, 6.998, 21.972], [8.333, 6.804, 19.283], [6.653, 4.511, 23.735], [5.022, 4.952, 19.576], [1.407, 3.221, 23.363], [6.763, 8.535, 19.229], [3.157, 4.512, 23.734], [6.515, 0.457, 20.153], [8.406, 8.471, 23.358], [0.693, 1.493, 18.278], [1.408, 9.726, 21.776], [6.269, 10.27, 15.709], [8.676, 3.633, 19.707], [2.454, 1.776, 17.059], [3.154, 5.884, 22.26], [3.155, 9.761, 23.735], [10.156, 0.638, 22.259], [10.156, 4.514, 23.735], [3.156, 2.071, 23.789], [6.656, 7.32, 23.788], [1.145, 8.781, 19.715], [1.407, 4.475, 21.779], [3.664, 3.516, 17.066], [9.909, 5.645, 20.157], [1.022, 7.066, 18.659], [6.631, 6.074, 20.169], [1.129, 0.278, 13.513], [8.404, 4.476, 21.78], [8.406, 3.22, 23.362], [9.513, 8.469, 19.609], [10.156, 2.072, 23.787], [3.155, 7.32, 23.785], [4.906, 1.749, 21.972], [10.156, 7.323, 23.786], [6.458, 3.385, 19.886], [2.13, 4.627, 17.541], [8.554, 1.806, 18.845], [8.404, 9.725, 21.775], [4.77, 9.517, 17.739], [10.301, 0.428, 20.098], [6.002, 7.56, 15.761], [3.636, 0.518, 20.061], [8.405, 7.0, 21.971], [3.19, 5.706, 20.14], [3.092, 8.338, 19.94], [5.102, 1.912, 19.605], [1.134, 9.932, 18.119], [3.461, 10.221, 14.67], [4.471, 0.427, 16.262], [6.655, 0.635, 22.262], [5.167, 1.781, 17.673], [0.265, 3.303, 19.219], [10.155, 9.764, 23.728], [1.407, 8.471, 23.359], [4.905, 9.722, 21.778], [1.407, 1.752, 21.972], [8.407, 10.275, 19.521], [1.394, 5.181, 19.28], [4.907, 4.473, 21.777], [6.656, 2.07, 23.788], [6.656, 9.762, 23.734], [4.906, 8.468, 23.361], [3.095, 1.911, 13.342], [8.405, 1.751, 21.971], [3.155, 0.635, 22.263], [6.655, 8.78, 17.114], [1.405, 7.0, 21.97], [4.728, 9.268, 19.761], [10.155, 5.886, 22.263], [4.907, 3.22, 23.361], [3.747, 3.333, 19.242], [10.076, 0.205, 11.935], [3.197, 10.098, 11.932], [8.251, 4.891, 18.329], [5.106, 4.915, 17.582], [10.228, 1.493, 16.621], [6.488, 8.82, 13.871], [0.557, 4.146, 14.891], [4.841, 2.227, 15.316], [7.037, 5.553, 16.069], [10.168, 8.656, 16.729], [8.218, 7.304, 17.325], [2.572, 6.178, 10.349], [7.975, 1.871, 16.469], [1.199, 2.042, 15.031], [1.932, 5.655, 13.9]]}, "structure_after_r2SCAN": {"cell_angstrom": [10.5, 10.5, 29.0], "elements": "O O Si O O O O O O Si Si Si Si O O Si O Si O O O Si Si O O Si O O Si O O O O Si O Si Si O O Si O O O O O O O O Si O O O Si O O O O Si Si Si Si O Si Si O O O O O Si O O Hf O O Hf O Hf Hf O O O Hf Hf O O Hf O Hf O Hf O O O Hf O Hf O O O O O Hf O O O O O O O O O O O O O O O O Hf O O Hf Hf O O O Hf O O Hf Hf O O O Hf O O Hf Hf O Hf Hf Hf O Ca O O O O Ca O O Pb Pb O Ca Pb Ca Pb", "tags": "1100100101001000111011101110101010011110011010010110010101100001001110102121212121212111222222121111122122221112111121111112112222112222122121221111111111111111", "positions_angstrom": [[10.371, 2.894, 12.749], [4.244, 8.514, 9.795], [0.344, 5.976, 6.138], [9.718, 9.804, 5.326], [2.882, 4.51, 9.027], [4.152, 6.838, 7.825], [7.251, 0.693, 5.211], [8.606, 3.47, 14.66], [0.529, 8.757, 7.445], [6.814, -0.03, 11.29], [0.458, 9.596, 8.817], [3.5, 6.407, 6.398], [9.155, 6.836, 12.747], [6.832, 5.11, 6.688], [0.654, 3.058, 7.869], [5.507, 4.121, 6.556], [6.952, 10.385, 9.681], [0.098, 7.941, 10.463], [7.898, 5.521, 9.093], [6.113, 8.684, 7.83], [2.97, 1.962, 8.712], [3.897, 3.325, 9.029], [8.251, 4.97, 10.566], [4.323, 5.068, 5.941], [10.211, 7.945, 12.064], [2.902, 0.173, 13.248], [3.482, 3.893, 14.816], [5.189, 3.599, 8.064], [1.359, 2.036, 8.872], [5.562, 2.706, 5.684], [9.933, 5.496, 13.264], [8.28, 10.356, 7.414], [6.23, 1.437, 11.656], [6.818, 10.139, 8.097], [4.544, 0.043, 5.294], [0.493, 3.605, 11.368], [4.352, 2.83, 13.933], [5.73, 9.292, 11.763], [9.616, 9.067, 9.676], [5.759, 1.071, 5.848], [3.595, 9.379, 7.445], [8.429, 7.5, 13.976], [4.608, 3.079, 10.473], [9.48, 6.137, 7.068], [1.701, 4.57, 11.819], [8.721, 3.647, 7.418], [3.735, 7.748, 5.436], [1.392, 9.014, 10.068], [0.486, 8.895, 5.811], [9.679, 4.217, 10.633], [0.452, 6.538, 9.92], [1.92, 6.02, 6.616], [4.563, 8.34, 8.249], [7.121, 3.894, 11.016], [1.916, 9.595, 5.366], [8.187, 6.275, 11.552], [0.292, 7.362, 5.242], [4.209, 8.726, 11.406], [5.862, 2.993, 11.444], [8.717, 0.44, 5.942], [3.476, 9.358, 5.816], [0.119, 4.393, 5.659], [10.071, 3.192, 6.653], [9.914, 3.993, 13.956], [9.642, 1.796, 5.941], [0.574, 0.648, 8.441], [3.799, 7.349, 12.06], [0.921, 2.294, 10.448], [5.35, 3.542, 12.903], [8.234, 5.179, 7.555], [8.085, 10.178, 12.196], [5.866, 0.78, 7.444], [7.038, 5.66, 22.085], [8.713, 9.75, 17.331], [5.289, 6.773, 21.794], [8.674, 6.576, 19.089], [7.036, 4.287, 23.557], [5.396, 4.704, 19.412], [1.79, 2.996, 23.185], [7.076, 8.275, 19.057], [3.539, 4.287, 23.556], [6.885, 0.217, 19.972], [8.789, 8.246, 23.18], [1.038, 1.29, 18.117], [1.791, 9.501, 21.598], [6.545, 10.074, 15.544], [9.039, 3.427, 19.536], [2.788, 1.577, 16.931], [3.537, 5.66, 22.082], [3.538, 9.537, 23.557], [10.539, 0.413, 22.081], [10.538, 4.289, 23.557], [3.539, 1.846, 23.611], [7.039, 7.096, 23.61], [1.493, 8.609, 19.533], [1.79, 4.251, 21.601], [4.009, 3.312, 16.924], [10.262, 5.44, 19.977], [1.371, 6.875, 18.471], [7.013, 5.815, 20.002], [1.318, 0.204, 13.495], [8.787, 4.251, 21.602], [8.789, 2.996, 23.184], [9.862, 8.246, 19.386], [10.539, 1.848, 23.609], [3.538, 7.096, 23.607], [5.289, 1.524, 21.794], [10.539, 7.099, 23.608], [6.826, 3.137, 19.714], [2.471, 4.422, 17.399], [8.951, 1.58, 18.71], [8.787, 9.501, 21.597], [5.099, 9.377, 17.613], [10.696, 0.17, 19.928], [6.155, 7.366, 15.705], [3.994, 0.299, 19.911], [8.788, 6.775, 21.793], [3.568, 5.483, 19.962], [3.428, 8.126, 19.769], [5.471, 1.666, 19.416], [1.478, 9.721, 17.915], [3.736, 10.079, 14.52], [4.771, 0.252, 16.12], [7.038, 0.41, 22.084], [5.546, 1.601, 17.479], [0.628, 3.099, 19.075], [10.538, 9.539, 23.55], [1.79, 8.246, 23.181], [5.288, 9.498, 21.6], [1.79, 1.528, 21.794], [8.778, 10.062, 19.341], [1.753, 4.986, 19.117], [5.29, 4.249, 21.599], [7.039, 1.846, 23.61], [7.039, 9.537, 23.556], [5.289, 8.244, 23.183], [3.307, 1.798, 13.222], [8.788, 1.527, 21.793], [3.538, 0.41, 22.085], [6.966, 8.589, 16.958], [1.788, 6.776, 21.792], [5.076, 9.021, 19.603], [10.538, 5.661, 22.085], [5.29, 2.995, 23.183], [4.126, 3.098, 19.09], [10.204, 0.185, 11.956], [3.295, 10.002, 11.843], [8.605, 4.658, 18.134], [5.449, 4.698, 17.42], [10.56, 1.375, 16.477], [6.554, 8.578, 13.78], [0.719, 4.116, 14.89], [5.071, 2.094, 15.175], [7.298, 5.386, 15.881], [10.537, 8.314, 16.602], [8.516, 7.09, 17.146], [2.628, 6.166, 10.287], [8.291, 1.646, 16.34], [1.479, 2.044, 14.931], [2.129, 5.59, 13.885]]}, "run_times": ["melt and quench of 2 cells with the learned potential PET-MAD, 64 runs (160 atoms): 2,418 to 5,605 s each on 4 vCPUs (AMD EPYC, Intel Xeon).", "r²SCAN relaxation, 128 runs (160 atoms): 101 to 1,026 s each on 16 vCPUs (AMD EPYC, Intel Xeon).", "HSE06 single point, 4 runs (160 atoms): 413 to 654 s each on 16 vCPUs (AMD EPYC)."]}